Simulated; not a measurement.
{"material": "amorphous Ta₀.₆Mg₀.₄O₁.₉ on Si", "family": "amorphous insulators on silicon, germanium and other cubic channels", "design": {"channel": "Si", "host": "Ta", "guest": "Mg", "share": 0.4, "nitrogen": 0}, "what": "one cell of amorphous Ta₀.₆Mg₀.₄O₁.₉", "formula": "Mg15Ta22O70", "method": "Quenched from the melt with the learned potential PET-MAD, which also gave the vibrations, and relaxed with its cell in r²SCAN (our DFT code). The gap with vibrations is from one snapshot, so its difference from the gap at rest is noisy. A gap is at Γ. It passes over one filled level for every 20 anions, and up to as many empty ones that are spread over fewer than ten atoms. The optical permittivity is from r²SCAN in VASP.", "check_against_measurements": {"summary": "This method failed its check, against internal photoemission from one group on 12 channels and photoemission from seven groups on silicon. Between channels, a change in the insulator's conduction edge over the channel's valence edge was 0.68 eV off (root mean square), where 0.5 was allowed and predicting no change gives 0.70. A change of insulator was 0.69 eV off for electrons, against 0.64, and 0.87 for holes, against 0.92. Without silica, both were about twice as far off as predicting no change. Against internal photoemission, the conduction edges of insulators other than silica lay 0.5 eV too low on silicon, on average, and 0.5 eV too high on germanium. Barriers for holes were 0.7 eV too high on average, and Al₂O₃'s and HfO₂'s on silicon 0.9 to 2.3 eV too high. Nine of the alloy channels weren't compared, SiGe among them. The channel's gap, which the barrier for electrons subtracts, is unchecked, as are the density, the permittivity and the bonds.", "properties": {}}, "caveats": ["By our own rule, a cell is partly crystallised if its cations' strongest Bragg peak is over half a perfect crystal's. Glassy ones have 0.15 to 0.4 of it, and some lie between.", "The hybrid's gaps of these glasses can miss those of real films by about 2 eV either way. Silica's is 9.9 eV against a measured 8.9 (Afanas'ev and Stesmans, 2000)."], "quench_ps": 14.4, "partly_crystallised": false, "density_g_cm3": 5.985, "optical_permittivity_zz": 3.511, "gap_ev": {"r2scan": 4.182, "hse06": 5.275, "dielectric_dependent_pbe0": 6.375, "dielectric_dependent_pbe0_with_vibrations": 6.192}, "cations": {"Mg": {"anions_around": 4.933, "median_bond_angstrom": 2.034}, "Ta": {"anions_around": 5.455, "median_bond_angstrom": 1.953}}, "largest_force_left_ev_angstrom": 0.014, "structure_from_learned_potential": {"lattice_angstrom": [[11.473, 0.0, 0.0], [0.0, 11.473, 0.0], [0.0, 0.0, 11.473]], "sites_fractional": [["O", 0.2435, 0.4826, 0.4207], ["O", 0.5898, 0.3471, 0.2605], ["O", 0.4133, 0.5737, 0.3014], ["O", 0.2597, 0.9134, 0.6503], ["O", 0.589, 0.0845, 0.6785], ["O", 0.8742, 0.2088, 0.5763], ["Mg", 0.817, 0.1853, 0.062], ["Mg", 0.9655, 0.9616, 0.2339], ["Ta", 0.2137, 0.8155, 0.3074], ["Mg", 0.2169, 0.9089, 0.0493], ["Mg", 0.8867, 0.8729, 0.7688], ["Mg", 0.3564, 0.6043, 0.4606], ["Ta", 0.2396, 0.6326, 0.9174], ["O", 0.0392, 0.4374, 0.5212], ["O", 0.1244, 0.2383, 0.0865], ["O", 0.016, 0.8724, 0.6429], ["Ta", 0.0665, 0.2811, 0.2382], ["O", 0.2504, 0.3765, 0.6561], ["O", 0.8357, 0.0369, 0.7466], ["Ta", 0.1549, 0.7892, 0.6156], ["O", 0.8803, 0.0307, 0.3839], ["O", 0.6231, 0.6062, 0.8195], ["Ta", 0.289, 0.5118, 0.2249], ["Mg", 0.1162, 0.4162, 0.7568], ["O", 0.5118, 0.0269, 0.8795], ["O", 0.6187, 0.9296, 0.0914], ["O", 0.1117, 0.5379, 0.8826], ["O", 0.6591, 0.1512, 0.4501], ["O", 0.164, 0.7606, 0.9718], ["Ta", 0.844, 0.4598, 0.0609], ["Ta", 0.7774, 0.8852, 0.026], ["Ta", 0.5182, 0.1635, 0.5323], ["O", 0.9613, 0.3515, 0.7196], ["Ta", 0.3516, 0.2892, 0.757], ["O", 0.5099, 0.084, 0.2343], ["O", 0.7633, 0.755, 0.1254], ["O", 0.1028, 0.9252, 0.4227], ["O", 0.4192, 0.5895, 0.6132], ["Mg", 0.6887, 0.4663, 0.3261], ["O", 0.3265, 0.1282, 0.7543], ["O", 0.2025, 0.2972, 0.8619], ["O", 0.0584, 0.1318, 0.7622], ["Ta", 0.4703, 0.2505, 0.2399], ["Ta", 0.8905, 0.3717, 0.549], ["O", 0.12, 0.4399, 0.2482], ["O", 0.9316, 0.5551, 0.3415], ["O", 0.7684, 0.3673, 0.4392], ["O", 0.937, 0.2016, 0.9285], ["Mg", 0.4598, 0.9226, 0.2701], ["O", 0.3042, 0.9813, 0.346], ["O", 0.7989, 0.4799, 0.6387], ["Mg", 0.9907, 0.6731, 0.954], ["O", 0.8495, 0.7125, 0.7275], ["O", 0.861, 0.5419, 0.9026], ["Ta", 0.6757, 0.0704, 0.8164], ["O", 0.4799, 0.2189, 0.0686], ["O", 0.4653, 0.2851, 0.6286], ["O", 0.7137, 0.9128, 0.8706], ["O", 0.7169, 0.6469, 0.3585], ["O", 0.6379, 0.6641, 0.6067], ["O", 0.776, 0.8498, 0.5163], ["Mg", 0.1856, 0.0637, 0.6771], ["O", 0.1864, 0.6935, 0.7372], ["O", 0.0713, 0.6785, 0.504], ["O", 0.4773, 0.8281, 0.682], ["O", 0.5295, 0.8335, 0.4168], ["O", 0.3476, 0.7987, 0.2285], ["Ta", 0.5118, 0.048, 0.0491], ["Ta", 0.4957, 0.6722, 0.7224], ["Ta", 0.7751, 0.5826, 0.7645], ["Ta", 0.9016, 0.195, 0.7529], ["O", 0.2765, 0.7616, 0.4759], ["O", 0.0636, 0.1021, 0.2598], ["Mg", 0.4302, 0.9926, 0.7303], ["Ta", 0.8109, 0.1758, 0.3791], ["O", 0.7412, 0.2295, 0.7911], ["Mg", 0.396, 0.8732, 0.5271], ["O", 0.9191, 0.8017, 0.3053], ["Mg", 0.5849, 0.2972, 0.9548], ["O", 0.9319, 0.343, 0.1292], ["O", 0.1842, 0.1462, 0.5296], ["O", 0.7771, 0.1874, 0.2279], ["Mg", 0.2598, 0.317, 0.4871], ["O", 0.1718, 0.6509, 0.2865], ["O", 0.3742, 0.9725, 0.0718], ["Ta", 0.0827, 0.5515, 0.4041], ["O", 0.201, 0.2442, 0.3352], ["O", 0.7309, 0.3631, 0.0043], ["O", 0.2844, 0.567, 0.0659], ["O", 0.672, 0.1336, 0.9764], ["O", 0.905, 0.8179, 0.9378], ["O", 0.1609, 0.0339, 0.9525], ["O", 0.4268, 0.0352, 0.5426], ["Ta", 0.1077, 0.1796, 0.9331], ["O", 0.8643, 0.0024, 0.0954], ["O", 0.3484, 0.3623, 0.2019], ["O", 0.9559, 0.2776, 0.3685], ["Ta", 0.1756, 0.0757, 0.3839], ["Ta", 0.8543, 0.6703, 0.2376], ["Mg", 0.9352, 0.8895, 0.4734], ["O", 0.9457, 0.6086, 0.108], ["O", 0.1216, 0.8819, 0.19], ["O", 0.7543, 0.5214, 0.1804], ["O", 0.3908, 0.6555, 0.8516], ["O", 0.4581, 0.3498, 0.8585], ["O", 0.4237, 0.2373, 0.407], ["Ta", 0.6619, 0.7529, 0.4734]]}, "structure_after_r2scan": {"lattice_angstrom": [[11.804, 0.43, -0.065], [0.43, 11.515, 0.024], [-0.065, 0.024, 11.172]], "sites_fractional": [["O", 0.2442, 0.4831, 0.4196], ["O", 0.574, 0.3585, 0.2784], ["O", 0.3948, 0.5718, 0.2818], ["O", 0.2456, 0.9152, 0.6341], ["O", 0.6032, 0.0672, 0.6752], ["O", 0.8769, 0.2084, 0.5764], ["Mg", 0.8165, 0.1868, 0.0651], ["Mg", 0.9688, 0.966, 0.2377], ["Ta", 0.2046, 0.8092, 0.3003], ["Mg", 0.2445, 0.9083, 0.0577], ["Mg", 0.8977, 0.8702, 0.7773], ["Mg", 0.3573, 0.5973, 0.4511], ["Ta", 0.2356, 0.6361, 0.8959], ["O", 0.0527, 0.439, 0.5301], ["O", 0.1254, 0.2467, 0.0879], ["O", 0.0056, 0.8664, 0.6382], ["Ta", 0.0629, 0.2836, 0.239], ["O", 0.2574, 0.3753, 0.6555], ["O", 0.8463, 0.0365, 0.7557], ["Ta", 0.1496, 0.7955, 0.6009], ["O", 0.8821, 0.0366, 0.3885], ["O", 0.6222, 0.5932, 0.818], ["Ta", 0.2751, 0.509, 0.212], ["Mg", 0.1099, 0.4205, 0.7411], ["O", 0.5273, 0.0334, 0.8851], ["O", 0.64, 0.9443, 0.1034], ["O", 0.101, 0.5553, 0.8646], ["O", 0.6586, 0.1557, 0.4525], ["O", 0.2034, 0.7768, 0.9566], ["Ta", 0.833, 0.4556, 0.0603], ["Ta", 0.792, 0.8872, 0.0324], ["Ta", 0.5187, 0.1563, 0.5349], ["O", 0.964, 0.3436, 0.7135], ["Ta", 0.3485, 0.2826, 0.7662], ["O", 0.5026, 0.0875, 0.2508], ["O", 0.7616, 0.7527, 0.1202], ["O", 0.0964, 0.919, 0.4194], ["O", 0.4548, 0.5866, 0.5877], ["Mg", 0.6827, 0.4661, 0.3286], ["O", 0.3323, 0.1207, 0.7624], ["O", 0.1925, 0.2931, 0.8559], ["O", 0.0573, 0.1218, 0.7676], ["Ta", 0.4686, 0.2572, 0.2503], ["Ta", 0.9059, 0.369, 0.5386], ["O", 0.1144, 0.4397, 0.2498], ["O", 0.9306, 0.5508, 0.3508], ["O", 0.7683, 0.3652, 0.4433], ["O", 0.938, 0.2072, 0.9327], ["Mg", 0.4396, 0.9286, 0.2648], ["O", 0.2952, 0.9762, 0.3581], ["O", 0.8208, 0.4965, 0.6207], ["Mg", 0.9643, 0.6465, 0.9345], ["O", 0.8579, 0.711, 0.7494], ["O", 0.8458, 0.5275, 0.8957], ["Ta", 0.6865, 0.0734, 0.8179], ["O", 0.4944, 0.2252, 0.0785], ["O", 0.4727, 0.2661, 0.6493], ["O", 0.7285, 0.9137, 0.8746], ["O", 0.7166, 0.6539, 0.3616], ["O", 0.6554, 0.6815, 0.6221], ["O", 0.7643, 0.8599, 0.5009], ["Mg", 0.1948, 0.0662, 0.6891], ["O", 0.1945, 0.6937, 0.72], ["O", 0.0707, 0.6853, 0.492], ["O", 0.4659, 0.8218, 0.6889], ["O", 0.5189, 0.8342, 0.4138], ["O", 0.3329, 0.8052, 0.2139], ["Ta", 0.5254, 0.0549, 0.0581], ["Ta", 0.4969, 0.663, 0.7204], ["Ta", 0.7706, 0.5902, 0.7479], ["Ta", 0.9019, 0.1934, 0.7547], ["O", 0.2753, 0.7566, 0.4674], ["O", 0.0552, 0.109, 0.262], ["Mg", 0.4531, 0.9921, 0.7344], ["Ta", 0.8052, 0.1833, 0.3887], ["O", 0.7419, 0.2294, 0.7855], ["Mg", 0.3818, 0.8777, 0.5224], ["O", 0.9156, 0.7977, 0.2971], ["Mg", 0.5832, 0.3051, 0.9593], ["O", 0.9263, 0.3397, 0.1365], ["O", 0.1718, 0.1459, 0.538], ["O", 0.7738, 0.2015, 0.2331], ["Mg", 0.2584, 0.3174, 0.4833], ["O", 0.1625, 0.6498, 0.2749], ["O", 0.3967, 0.9757, 0.081], ["Ta", 0.0836, 0.5491, 0.404], ["O", 0.1971, 0.2351, 0.338], ["O", 0.7249, 0.3602, 0.0113], ["O", 0.2694, 0.5556, 0.0498], ["O", 0.6766, 0.1394, 0.9783], ["O", 0.9205, 0.8129, 0.9513], ["O", 0.1786, 0.0406, 0.9632], ["O", 0.4322, 0.0321, 0.5499], ["Ta", 0.1077, 0.1802, 0.9337], ["O", 0.8683, 0.0075, 0.0987], ["O", 0.3374, 0.3537, 0.2028], ["O", 0.9575, 0.2841, 0.3814], ["Ta", 0.1654, 0.0737, 0.3919], ["Ta", 0.8506, 0.6658, 0.2389], ["Mg", 0.9249, 0.8856, 0.4704], ["O", 0.9345, 0.5944, 0.1049], ["O", 0.119, 0.8904, 0.1825], ["O", 0.7493, 0.5242, 0.1843], ["O", 0.3873, 0.6262, 0.8348], ["O", 0.4426, 0.3474, 0.8725], ["O", 0.417, 0.2447, 0.4209], ["Ta", 0.6568, 0.7625, 0.4741]]}, "run_times": ["r²SCAN and HSE06 on the channel's crystal in our DFT code (8 atoms): 26 s on 16 vCPUs (Intel Xeon).", "melt, quench and vibrations of the glass with PET-MAD, 6 runs (107 atoms): 2,184 to 2,443 s each on 4 vCPUs (AMD EPYC).", "r²SCAN relaxation of the glass in our DFT code, 6 runs (107 atoms): 145 to 549 s each on 16 vCPUs (AMD EPYC, Intel Xeon).", "levels of the glass in our DFT code, once with HSE06 and twice with dielectric-dependent PBE0, 6 runs (107 atoms): 219 to 254 s each on 16 vCPUs (AMD EPYC).", "melt and quench of the insulator on the channel with PET-MAD, 10 runs (220 atoms): 977 to 1,294 s each on 16 vCPUs (AMD EPYC).", "r²SCAN relaxation of the stack in our DFT code, 10 runs (220 atoms): 113 to 414 s each on 16 vCPUs (AMD EPYC, Intel Xeon)."]}